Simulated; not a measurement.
{"material": "amorphous Hf₆₃Si₂₅La₁₂ oxide", "family": "amorphous high-κ oxides", "design": {"base": "Hf", "second": "Si", "second_percent": 25, "third": "La", "third_percent": 12, "fourth": null, "fourth_percent": 0, "nitrogen": 0}, "nominal_atomic_percent": {"Hf": 21.43, "La": 4.08, "O": 65.99, "Si": 8.5}, "method": "One cell of this glass, which learned potentials quenched from the melt and DFT then relaxed. One cell's values scatter about the glass's. Springs kept the hot anions from pairing. So fast a quench leaves more disorder than a real glass has, and the composition may really crystallise or unmix. VASP then calculated the cells in r²SCAN+rVV10 at one k-point, without spin. A cell counts as relaxed if no force is over 0.15 eV/Å. A learned potential proposes how the ions follow a strain or a field, and directions in which it slides are pinned. That can leave one cell's modulus a fifth too high. The moduli are Voigt's averages, an upper bound. Neighbours are counted within 1.32 times the cation's usual distance to its three nearest anions, and their means are over the cations. The mean bond length averages each kind of bond's median. The formation energy is from the elements' crystals and molecules, whose runs had their own cutoff and k-meshes, with no correction. The electrons' responses are plain r²SCAN's. The spectrum is of independent electrons on a finer mesh, with the empty bands raised by HSE06's shift. Tauc's line is fitted where α is 30,000 to 200,000 per cm, and no gap is given where it ends well below the cells' lowest transitions. The index is at 633 nm, from ε∞ in a finite field, with that spectrum's dispersion.", "check_against_measurements": {"summary": "Against measurements on dense films and bulk glasses of oxides and oxynitrides, this method's mean error, and its root-mean-square error in a change, were: density 1% low and 5% (45 cases); Young's modulus 18% low and 21% (29 cases); index 1% high and 3% (34 cases); dielectric constant κ 3% low and 37% (76 cases); Tauc gap 13% low and 23% (31 cases, and 1 with no value). Over amorphous materials of all sorts, they were 1% high and 2% for 50 bond lengths, and 1% high and 13% for 53 coordination numbers. No formation energy or thermal conductivity was compared.", "properties": {"density": {"bar": "met", "least_change_taken_as_resolved": "12%"}, "Young's modulus": {"bar": "missed, with an error in a change of 21% (23% among films), against a bar of 11% and 64% for predicting no change", "least_change_taken_as_resolved": "26%"}, "refractive index": {"bar": "missed, with an error in a change of 4.1% among films, against a bar of 3.5% and 19% for predicting no change", "least_change_taken_as_resolved": "7%"}, "dielectric constant κ": {"bar": "missed, with an error in a change of 37% (45% among films), against a bar of 15% and 90% for predicting no change", "least_change_taken_as_resolved": "57%"}, "Tauc gap": {"bar": "missed, with an error in a change of 23%, against a bar of 9% and 39% for predicting no change", "least_change_taken_as_resolved": "26%"}, "mean bond length": {"bar": "missed, with an error in a change of 2.7% among films, against a bar of 2% and 22% for predicting no change", "least_change_taken_as_resolved": "4%"}, "mean coordination number": {"bar": "missed, with an error in a change of 13% (15% among films), against a bar of 10% and 69% for predicting no change", "least_change_taken_as_resolved": "17%"}}}, "atoms_in_the_cell": {"Hf": 22, "La": 4, "O": 66, "Si": 8}, "density_g_per_cm3": 7.493, "youngs_modulus_gpa": 132.007, "mean_coordination": 5.882, "mean_bond_length_angstrom": 2.09, "formation_energy_ev_per_atom": -3.552, "static_dielectric_constant": 16.208, "refractive_index": 1.964, "tauc_gap_ev": 5.725, "bulk_modulus_gpa": 101.072, "shear_modulus_gpa": 51.472, "electronic_dielectric_constant": 3.763, "hse06_gap_between_levels_at_gamma_ev": 5.478, "failures": [], "structure_from_the_learned_potential": {"cubic_cell_side_angstrom": 10.875, "positions_angstrom": {"Hf": [[3.86, 3.046, 1.086], [8.819, 5.178, 10.428], [1.962, 3.075, 4.342], [5.757, 10.731, 9.1], [4.501, 0.613, 3.08], [10.249, 7.477, 8.43], [10.779, 7.888, 4.78], [5.045, 4.983, 8.869], [1.699, 4.84, 9.914], [0.26, 5.158, 2.322], [0.311, 4.822, 6.831], [6.546, 3.465, 3.105], [1.972, 10.461, 5.142], [9.905, 8.014, 1.278], [7.541, 9.319, 4.234], [2.161, 8.42, 2.234], [5.108, 2.33, 5.953], [4.6, 6.076, 1.001], [4.959, 9.853, 5.99], [6.911, 2.544, 10.831], [6.753, 7.496, 7.509], [7.936, 4.095, 7.545]], "La": [[2.69, 1.975, 8.436], [9.726, 1.621, 4.359], [0.033, 2.086, 0.327], [2.97, 8.224, 8.594]], "O": [[5.657, 9.935, 3.896], [5.282, 9.835, 0.008], [1.242, 1.225, 4.358], [5.388, 8.933, 8.014], [9.159, 6.025, 1.575], [6.362, 8.422, 5.719], [8.177, 2.193, 6.747], [1.28, 6.58, 9.029], [0.148, 9.694, 5.376], [10.116, 5.904, 3.956], [3.643, 0.711, 1.111], [2.858, 4.92, 0.742], [6.591, 6.534, 1.035], [0.856, 6.92, 1.368], [10.721, 4.54, 0.18], [0.83, 3.694, 8.413], [4.336, 6.639, 9.869], [1.651, 0.306, 7.084], [7.714, 4.073, 0.979], [3.783, 7.381, 2.154], [1.905, 7.538, 4.284], [0.057, 8.752, 2.856], [3.497, 10.628, 9.341], [4.269, 6.315, 4.668], [10.296, 0.817, 2.091], [5.778, 2.093, 1.689], [9.508, 7.169, 10.295], [8.141, 10.728, 2.922], [3.404, 2.418, 2.988], [2.856, 10.031, 3.254], [8.717, 7.621, 4.965], [9.618, 5.343, 8.39], [5.225, 0.647, 7.186], [4.924, 6.175, 7.106], [8.402, 3.106, 3.523], [5.907, 1.811, 4.185], [8.259, 3.372, 9.419], [10.872, 6.92, 6.562], [5.928, 3.586, 7.519], [7.999, 10.687, 5.699], [9.092, 4.831, 5.956], [9.34, 9.751, 0.596], [3.253, 2.91, 5.987], [5.627, 4.157, 4.984], [7.025, 5.993, 5.929], [3.237, 4.3, 8.71], [5.273, 4.066, 10.641], [4.965, 4.541, 2.254], [8.5, 8.191, 7.838], [9.942, 0.387, 7.32], [2.06, 5.1, 3.528], [2.106, 5.486, 6.05], [2.246, 2.706, 10.691], [8.102, 8.061, 2.506], [7.606, 0.11, 8.443], [3.21, 9.078, 6.281], [0.563, 3.252, 2.605], [3.903, 0.568, 5.077], [7.474, 5.66, 3.544], [2.599, 9.202, 0.396], [8.27, 1.188, 0.507], [0.508, 9.191, 8.446], [7.08, 5.753, 8.775], [0.334, 3.36, 5.518], [0.663, 0.817, 9.376], [5.424, 1.668, 9.775]], "Si": [[5.397, 5.64, 5.622], [7.689, 6.512, 2.165], [8.357, 0.593, 7.114], [2.644, 6.129, 4.68], [3.728, 10.335, 0.083], [8.937, 0.124, 1.538], [8.562, 5.941, 4.849], [0.407, 10.781, 8.076]]}}, "structure_relaxed_by_dft": {"cubic_cell_side_angstrom": 10.85, "positions_angstrom": {"Hf": [[3.856, 3.022, 1.074], [8.752, 5.185, 10.404], [1.978, 3.07, 4.314], [5.724, 10.72, 9.095], [4.511, 0.61, 3.058], [10.226, 7.451, 8.408], [10.758, 7.874, 4.762], [5.032, 4.973, 8.839], [1.69, 4.815, 9.909], [0.277, 5.141, 2.288], [0.331, 4.811, 6.823], [6.552, 3.458, 3.083], [1.981, 10.434, 5.107], [9.873, 7.996, 1.271], [7.509, 9.274, 4.235], [2.161, 8.391, 2.223], [5.111, 2.323, 5.927], [4.594, 6.049, 0.993], [4.965, 9.836, 5.981], [6.878, 2.548, 10.79], [6.751, 7.483, 7.497], [7.921, 4.103, 7.512]], "La": [[2.697, 1.965, 8.41], [9.729, 1.613, 4.37], [0.021, 2.076, 0.308], [2.953, 8.192, 8.555]], "O": [[5.635, 9.901, 3.896], [5.247, 9.821, 0.035], [1.25, 1.225, 4.33], [5.401, 8.933, 7.995], [9.144, 5.999, 1.577], [6.323, 8.343, 5.687], [8.146, 2.196, 6.738], [1.268, 6.548, 8.989], [0.141, 9.693, 5.333], [10.104, 5.887, 3.936], [3.606, 0.728, 1.103], [2.84, 4.907, 0.769], [6.604, 6.497, 0.989], [0.867, 6.906, 1.342], [10.686, 4.528, 0.181], [0.812, 3.674, 8.408], [4.312, 6.629, 9.84], [1.645, 0.314, 7.041], [7.675, 4.051, 1.013], [3.797, 7.371, 2.151], [1.906, 7.525, 4.274], [0.059, 8.725, 2.841], [3.479, 10.59, 9.309], [4.282, 6.308, 4.651], [10.262, 0.825, 2.088], [5.757, 2.079, 1.677], [9.477, 7.151, 10.271], [8.122, 10.689, 2.939], [3.424, 2.415, 2.992], [2.854, 10.01, 3.229], [8.699, 7.592, 4.958], [9.585, 5.335, 8.367], [5.189, 0.666, 7.201], [4.918, 6.17, 7.091], [8.407, 3.124, 3.545], [5.916, 1.799, 4.166], [8.225, 3.378, 9.406], [10.848, 6.903, 6.538], [5.907, 3.586, 7.504], [7.905, 10.64, 5.729], [9.107, 4.808, 5.941], [9.302, 9.73, 0.597], [3.253, 2.902, 5.969], [5.627, 4.145, 4.97], [7.043, 5.94, 5.95], [3.228, 4.285, 8.698], [5.265, 4.081, 10.625], [4.965, 4.527, 2.255], [8.491, 8.196, 7.811], [9.906, 0.374, 7.281], [2.066, 5.093, 3.528], [2.129, 5.493, 6.058], [2.233, 2.714, 10.658], [8.071, 8.033, 2.501], [7.581, 0.159, 8.473], [3.211, 9.055, 6.257], [0.59, 3.242, 2.583], [3.913, 0.567, 5.064], [7.444, 5.644, 3.545], [2.551, 9.19, 0.392], [8.214, 1.185, 0.523], [0.509, 9.16, 8.399], [7.067, 5.75, 8.782], [0.359, 3.358, 5.506], [0.662, 0.8, 9.344], [5.335, 1.685, 9.787]], "Si": [[5.406, 5.629, 5.609], [7.669, 6.482, 2.156], [8.317, 0.596, 7.114], [2.658, 6.123, 4.673], [3.687, 10.317, 0.085], [8.9, 0.125, 1.548], [8.568, 5.908, 4.828], [0.406, 10.753, 8.033]]}}, "run_times": ["melt and quench on the learned potential PET-MAD-S 1.6 (with VASP's single points, to correct its pressure), 6 runs (97 to 103 atoms): 9,818 to 14,248 s each on 4 vCPUs (AMD EPYC).", "r²SCAN+rVV10 relaxation in VASP, 6 runs (97 to 103 atoms): 316 to 1,368 s each on 16 vCPUs (AMD EPYC, Intel Xeon).", "r²SCAN response to a field in VASP, 4 runs (97 to 103 atoms): 1,852 to 3,188 s each on 16 vCPUs (AMD EPYC, Intel Xeon).", "r²SCAN+rVV10 force constants in VASP, 4 runs (97 to 103 atoms): 749 to 930 s each on 16 vCPUs (AMD EPYC, Intel Xeon).", "r²SCAN+rVV10 elastic constants in VASP, 6 runs (97 to 103 atoms): 1,078 to 3,733 s each on 16 vCPUs (AMD EPYC, Intel Xeon).", "HSE06 levels in VASP, 4 runs (97 to 103 atoms): 248 to 325 s each on 16 vCPUs (AMD EPYC, Intel Xeon).", "r²SCAN optical spectrum in VASP, 4 runs (97 to 103 atoms): 629 to 1,526 s each on 16 vCPUs (AMD EPYC, Intel Xeon)."]}